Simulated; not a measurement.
{"formula": "Cs2Li2GeO4", "space_group": "P-1", "property": "electric field gradients and quadrupole couplings", "method": {"name": "r²SCAN", "program": "dft", "known_error": "In our tests on 74 crystals, 83 quadrupole couplings of various elements lay typically 10% from the measured ones, and within 25% four times in five, though small ones can be far off."}, "notes": ["The gradients are for atoms at rest. Vzz is the tensor's principal value of largest size. A coupling is the size of eQVzz/h, for the isotope's tabulated quadrupole moment Q (Stone, IAEA, INDC(NDS)-0833, 2021). A site's number counts its element's sites in the structure's order.", "The remaining notes are on the crystal's structure and ground state.", "The gap in r²SCAN is typically 20 to 30% too narrow, by our tests."], "caution": "Some of these results are doubtful; see the notes after them.", "values": {"sites": {"Cs1": {"Vzz_1e21_V_per_m2": 9.53, "asymmetry": 0.32, "isotope": "133Cs", "quadrupole_coupling_size_MHz": 0.79, "highest_NQR_line_MHz": 0.168}, "Cs2": {"Vzz_1e21_V_per_m2": -6.89, "asymmetry": 0.85, "isotope": "133Cs", "quadrupole_coupling_size_MHz": 0.572, "highest_NQR_line_MHz": 0.113}, "Li1": {"Vzz_1e21_V_per_m2": 0.16, "asymmetry": 0.27, "Vzz_axis": "at 83° to its shortest bond (to O)", "isotope": "7Li", "quadrupole_coupling_size_MHz": 0.155, "highest_NQR_line_MHz": 0.078}, "Li2": {"Vzz_1e21_V_per_m2": 0.27, "asymmetry": 0.81, "Vzz_axis": "at 80° to its shortest bond (to O)", "isotope": "7Li", "quadrupole_coupling_size_MHz": 0.261, "highest_NQR_line_MHz": 0.144}, "Ge": {"Vzz_1e21_V_per_m2": 4.97, "asymmetry": 0.98, "isotope": "73Ge", "quadrupole_coupling_size_MHz": 23.5, "highest_NQR_line_MHz": 3.6}, "O1": {"Vzz_1e21_V_per_m2": 8.32, "asymmetry": 0.18, "isotope": "17O", "quadrupole_coupling_size_MHz": 5.15, "highest_NQR_line_MHz": 1.53}, "O2": {"Vzz_1e21_V_per_m2": 9.18, "asymmetry": 0.14, "isotope": "17O", "quadrupole_coupling_size_MHz": 5.68, "highest_NQR_line_MHz": 1.7}, "O3": {"Vzz_1e21_V_per_m2": 8.11, "asymmetry": 0.12, "isotope": "17O", "quadrupole_coupling_size_MHz": 5.02, "highest_NQR_line_MHz": 1.5}, "O4": {"Vzz_1e21_V_per_m2": 8.44, "asymmetry": 0.24, "isotope": "17O", "quadrupole_coupling_size_MHz": 5.22, "highest_NQR_line_MHz": 1.55}}}, "structure": {"cell": {"a": 5.678, "b": 5.825, "c": 9.434, "alpha": 84.25, "beta": 76.22, "gamma": 86.99}, "sites": [["Cs", "2i", 0.0174, 0.1487, 0.2875], ["Cs", "2i", 0.2859, 0.7306, 0.016], ["Li", "2i", 0.1946, 0.5866, 0.4215], ["Li", "2i", 0.4322, 0.1835, 0.4397], ["Ge", "2i", 0.3615, 0.3182, 0.7054], ["O", "2i", 0.1426, 0.3599, 0.5958], ["O", "2i", 0.2353, 0.2006, 0.8826], ["O", "2i", 0.4063, 0.8608, 0.3988], ["O", "2i", 0.4811, 0.4291, 0.2902]], "relaxed_in": "r²SCAN", "starting_structure": "a measured one from the Crystallography Open Database"}, "ground_state": {"method": "r²SCAN", "program": "dft", "energy_above_hull_meV_per_atom": 0, "magnetic_order": "none"}, "notes_on_the_results": {"notes": ["Where the asymmetry is near 1, Vzz's sign and axis say little."]}, "run_times": {"this_property": ["r²SCAN single point with electric field gradients (18 atoms, 144 k-points): 11 s on 16 vCPUs (AMD EPYC)."]}}